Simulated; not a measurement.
{"property": "energy of a planar fault", "host": "InN", "host_structure": "wurtzite", "fault": "I2 stacking fault on (0 0 0 1)", "condition": "−2% of biaxial strain", "series": ["The I2 stacking fault on (0 0 0 1) in wurtzite InN, by biaxial strain"], "definition": "The energy is the excess over the perfect crystal, for each unit of the fault's area. The strain lies in the fault's plane, and the crystal is free along the normal.", "method": "r²SCAN, with plane waves and PAW, in a periodic cell of 36 atoms with no vacuum, and one fault in its 52 Å. The stacking defines the structure, so none was searched for. The atoms and the cell relaxed along the normal, keeping the threefold symmetry. The plane waves faded out smoothly about a cutoff of 510 eV, with Gaussian smearing of 0.01 eV, and energies are taken to zero width. It was relaxed on 8×8×1 (generalised) k-points, and its energy is on 13×13×1 (generalised). The DFT code's search for lower electronic states ran on each final structure, and included magnetic ones. HSE06, PBEsol and LDA repeated it as single points on r²SCAN's structures, at 480, 480 and 480 eV. The structures were scaled by 0.998 for PBEsol and 0.988 for LDA, which brings the pure host to that functional's own volume. HSE06 took the coarser mesh, and its energies add r²SCAN's change from that to the finer one. TASK gave band edges alone. There is no spin–orbit coupling, and no vibration or temperature. Neighbours are listed out to 2.64 Å, or to 1.22 times the nearest one's distance if that is more.", "known_errors": "Against measured intrinsic, I2 and single Shockley faults in 20 semiconductors, the median error was 10% (6 mJ/m²) in r²SCAN, 11% in HSE06, 18% in PBEsol and 29% in LDA. r²SCAN missed by a factor of 1.7 to 4.6 in ZnO, where it was low, and in GaN, InN, BeO, ZnS and ZnSe, where it was high. Other stackings' energies weren't checked. Cells half as long again moved 14 faults' energies by 1.2 mJ/m² (0.5%) on average, and at most by 9 (2.5%). The effect of strain or of carriers hasn't been checked against measurements.", "fault_energy_mJ_per_m2": {"r2SCAN": 65.0, "HSE06": 78.6, "PBEsol": 53.0, "LDA": 53.8}, "agreement": "The methods agree on the sign. They span 25.6, or 41% of their mean size.", "band_edges": {"about": "These are one-electron levels of the repeated cell, with no exciton. Each shift is from the perfect crystal's edge, aligned by the atoms' potentials midway between faults, and a narrowing over the gap means that the bands overlap. r²SCAN looked for the edges at the crystal's valleys and along lines of the plane's zone, and the other functionals took its best k-points, which are in the cell's first two reciprocal vectors. A share is a level's within 7 Å of a fault's middle, where 28% of the atoms lie. A level that the fault binds weakly or repels depends on the faults' spacing, and on the field that their steps of potential leave between them. A shift away from the gap comes from the repetition, and a lone fault has none. Against 12 measured falls of an exciton's energy at stacking faults, HSE06's narrowing had a median error of 23% (0.03 eV). It was within 15% for six of seven faults in 4H-SiC and 78% too large for the (4,1) fault, and 31 to 52% too small in GaN, ZnO and GaAs. Other boundaries' levels weren't checked. Cells half as long again moved five narrowings by 0.02 eV (14%) on average, and more than doubled 3C-SiC's, which is polar.", "HSE06": {"perfect_gap_eV": 0.671, "narrowing_eV": 0.051, "last_filled_level": {"shift_eV": 0.027, "share_near_a_fault": 0.36, "k_in_the_plane": [0.0, 0.0]}, "first_empty_level": {"shift_eV": -0.023, "share_near_a_fault": 0.31, "k_in_the_plane": [0.0, 0.0]}}, "TASK": {"perfect_gap_eV": 0.563, "narrowing_eV": 0.056, "last_filled_level": {"shift_eV": 0.03, "share_near_a_fault": 0.36, "k_in_the_plane": [0.0, 0.0]}, "first_empty_level": {"shift_eV": -0.026, "share_near_a_fault": 0.32, "k_in_the_plane": [0.0, 0.0]}}, "agreement_on_the_narrowing": "The methods agree on the sign. They span 0.005, or 9% of their mean size."}, "rise_in_an_electron's_potential_energy_across_the_fault_towards_the_cation_face_eV": {"r2SCAN": -0.134, "HSE06": -0.161, "PBEsol": -0.114, "LDA": -0.116}, "at_the_fault_r2SCAN": {"energy_for_each_cell_of_the_plane_meV": 42.5, "area_of_that_cell_ang2": 10.47, "on_the_coarser_mesh_mJ_per_m2": 65.2, "expansion_along_the_normal_ang": 0.025, "layers_by_cubic_or_hexagonal_stacking": "hhhhhhhhcchhhhhhhh", "nearest_inequivalent_atoms": [{"element": "In", "height_ang": -5.45, "stacking": "hexagonal", "neighbours_ang": "3 N at 2.142, 1 N at 2.158", "bader_charge_e": 1.56}, {"element": "N", "height_ang": -3.29, "stacking": "hexagonal", "neighbours_ang": "3 In at 2.143, 1 In at 2.158", "bader_charge_e": -1.55}, {"element": "In", "height_ang": -2.54, "stacking": "cubic", "neighbours_ang": "3 N at 2.143, 1 N at 2.163", "bader_charge_e": 1.55}, {"element": "N", "height_ang": -0.38, "stacking": "cubic", "neighbours_ang": "3 In at 2.144, 1 In at 2.163", "bader_charge_e": -1.54}, {"element": "In", "height_ang": 0.38, "stacking": "cubic", "neighbours_ang": "3 N at 2.144, 1 N at 2.163", "bader_charge_e": 1.54}, {"element": "N", "height_ang": 2.54, "stacking": "cubic", "neighbours_ang": "3 In at 2.143, 1 In at 2.163", "bader_charge_e": -1.55}, {"element": "In", "height_ang": 3.29, "stacking": "hexagonal", "neighbours_ang": "3 N at 2.143, 1 N at 2.159", "bader_charge_e": 1.55}, {"element": "N", "height_ang": 5.45, "stacking": "hexagonal", "neighbours_ang": "3 In at 2.142, 1 In at 2.159", "bader_charge_e": -1.56}]}, "perfect_crystal_r2SCAN": {"space_group": "P6_3mc (186)", "unstrained_cell_to_which_the_indices_refer": {"a_ang": 3.548, "b_ang": 3.548, "c_ang": 5.722, "alpha": 90.0, "beta": 90.0, "gamma": 120.0}, "bulk_modulus_at_fixed_shape_and_sites_GPa": 140, "unstrained_gap_eV": 0.08, "stress_xx_yy_zz_GPa_tension_positive": [-5.5, -5.5, 0.0], "atoms": [{"element": "N", "neighbours_ang": "3 In at 2.142, 1 In at 2.159", "bader_charge_e": -1.56}, {"element": "In", "neighbours_ang": "3 N at 2.142, 1 N at 2.159", "bader_charge_e": 1.56}]}, "structure_r2SCAN": {"space_group": "R3m (160)", "cell_ang": [[3.477, 0.0, 0.0], [1.738, 3.011, 0.0], [-1.738, -1.004, 52.33]], "atoms_ang": ["In 0.000 0.000 -0.012", "N 0.000 0.000 2.147", "In 3.477 2.007 2.894", "N 3.477 2.007 5.053", "In 0.000 0.000 5.800", "N 0.000 0.000 7.958", "In 3.477 2.007 8.706", "N 3.477 2.007 10.864", "In 0.000 0.000 11.612", "N 0.000 0.000 13.770", "In 3.477 2.007 14.518", "N 3.477 2.007 16.676", "In 0.000 0.000 17.424", "N 0.000 0.000 19.582", "In 3.477 2.007 20.330", "N 3.477 2.007 22.489", "In 0.000 0.000 23.238", "N 0.000 0.000 25.401", "In 1.738 1.004 26.155", "N 1.738 1.004 28.318", "In 3.477 2.007 29.069", "N 3.477 2.007 31.228", "In 1.738 1.004 31.976", "N 1.738 1.004 34.134", "In 3.477 2.007 34.882", "N 3.477 2.007 37.040", "In 1.738 1.004 37.788", "N 1.738 1.004 39.946", "In 3.477 2.007 40.694", "N 3.477 2.007 42.852", "In 1.738 1.004 43.600", "N 1.738 1.004 45.758", "In 3.477 2.007 46.506", "N 3.477 2.007 48.664", "In 1.738 1.004 49.412", "N 1.738 1.004 51.570"]}, "run_times": ["r²SCAN relaxation of the perfect crystal, in the DFT code (4 atoms): 14 s on 8 vCPUs (AMD EPYC).", "r²SCAN relaxation of a fault, with single points of it and of the perfect crystal, in the DFT code (36 atoms): 230 s on 16 vCPUs (AMD EPYC).", "HSE06 single points on r²SCAN's structures, in the DFT code (36 atoms): 523 s on 16 vCPUs (AMD EPYC).", "PBEsol search for the perfect crystal's volume, in the DFT code (4 atoms): 5 s on 8 vCPUs (AMD EPYC).", "PBEsol single points on r²SCAN's structures, in the DFT code (36 atoms): 341 s on 16 vCPUs (Intel Xeon).", "LDA search for the perfect crystal's volume, in the DFT code (4 atoms): 6 s on 8 vCPUs (AMD EPYC).", "LDA single points on r²SCAN's structures, in the DFT code (36 atoms): 220 s on 16 vCPUs (Intel Xeon).", "TASK single points on r²SCAN's structures, in the DFT code (36 atoms): 549 s on 16 vCPUs (Intel Xeon)."]}